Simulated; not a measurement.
{"formula": "Nb2Co3Ge", "space_group": "P6_3/mmc", "property": "magnetic moments under pressure", "method": {"name": "r²SCAN, from cells of slightly less and more volume with the shape and atoms relaxed, at 0 K", "program": "dft", "known_error": "In our tests of r²SCAN on three strongly magnetic metals, the net moment's fall with pressure was within 12% of the measured one in two of them, but three times too small in YFe₂, and in 29 crystals whose d ln m/d ln V was 1 or more, another meta-GGA found no magnetic order in half, and typically differed by a factor of two in the rest."}, "notes": ["The remaining notes are on the crystal's structure and ground state.", "r²SCAN puts the magnetic metals Cr, Fe and Co too low in energy beside many of their compounds, so one that has been made can seem unstable, most of all where that element is among its competing phases.", "r²SCAN can give a metal moments that are too large, or that the real one lacks, and can choose the wrong order."], "values": {"log_moment_slope_with_log_volume": 0.71, "hydrostatic_bulk_modulus_GPa": 197}, "structure": {"cell": {"a": 4.839, "c": 8.08}, "sites": [["Nb", "4f", "1/3", "2/3", 0.0694], ["Co", "6h", 0.8268, 0.6536, 0.25], ["Ge", "2a", 0, 0, 0]], "relaxed_in": "r²SCAN", "starting_structure": "a calculated one from the Materials Project"}, "ground_state": {"method": "r²SCAN", "program": "dft", "energy_above_hull_meV_per_atom": 53, "magnetic_order": "ferromagnetic"}, "notes_on_the_results": {"notes": ["With 2% less and more volume (steps of 0.02 in ln V), and the shape and atoms relaxed, in the same magnetic order, the pressure changes by +4.11 and −3.76 GPa, which is a bulk modulus of 197 GPa. Each 1% of volume changes a by 0.31% and c by 0.38%.", "The integral of the spin density's size, which is 1.18 μB per atom, changes by −1.45% when squeezed and by +1.37% when stretched, so d ln m/d ln V is 0.71. The net moment changes by −0.082 and +0.078 μB per formula unit."]}, "run_times": {"this_property": ["r²SCAN relaxation in a fixed cell, 5 runs (12 atoms, 600 k-points, spin-polarised): from 17 s (1 step) to 29 s (3 steps) on 16 vCPUs (AMD EPYC), summing to 2.0 min."]}}